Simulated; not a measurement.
{"formula": "Nb2SnC", "space_group": "P6_3/mmc", "property": "relaxed structure and ground state", "method": {"name": "LAK", "program": "VASP 6.6.1", "in_general": "The crystal is relaxed with density functional theory in VASP, a plane-wave PAW code, using LAK, a meta-GGA functional, with spin. DFT starts from a learned potential's guess (PET-MAD or PET-OMat) where that lies near the starting structure, and from the starting structure too where the guess goes far. A few collinear magnetic orders are tried wherever a moment survives, and the relaxation keeps the starting symmetry unless such an order lowers it. All this is at 0 K, for perfectly ordered crystals, without zero-point energy, spin–orbit coupling, a Hubbard U or long-range dispersion forces. VASP gives the energies, forces and stresses, and our own optimiser moves the atoms and the cell, with the stress corrected for the finite cutoff."}, "values": {"volume_Å3_per_atom": 16.45, "density_g_per_cm3": 7.99, "formation_energy_eV_per_atom": -0.391, "band_gap_eV": 0.0, "magnetic_order": "none"}, "structure": {"cell": {"a": 3.299, "c": 13.964}, "sites": [["Nb", "4f", "1/3", "2/3", 0.5815], ["Sn", "2c", "1/3", "2/3", 0.25], ["C", "2a", 0, 0, 0]], "relaxed_in": "LAK", "starting_structure": "a calculated one from the Materials Project", "before_relaxation": {"space_group": "P6_3/mmc", "cell": {"a": 3.283, "c": 13.769}, "sites": [["Nb", "4f", "1/3", "2/3", 0.5833], ["Sn", "2c", "1/3", "2/3", 0.25], ["C", "2a", 0, 0, 0]]}}, "notes_on_the_results": {"notes": ["Relaxed Nb₂SnC: space group P6_3/mmc, 8 atoms in the primitive cell, 16.45 Å³ per atom, 7.99 g/cm³", "Neighbours: Nb has 3 C at 2.22 Å, 9 Nb (3 at 2.97 and 6 at 3.30 Å) and 3 Sn at 3.03 Å. Sn has 6 Nb at 3.03 Å and 6 Sn at 3.30 Å [anticuboctahedron]. C has 6 Nb at 2.22 Å [CNb₆ octahedron, angles 84 to 96°].", "Formation energy: −0.391 eV per atom, from bcc Nb (space group Im-3m), grey Sn (space group Fd-3m) and graphite (space group P6_3/mmc).", "Magnetism: no moments. No lower state came from starting with parallel spins.", "Band gap (LAK): none, so it is a metal. The density of states at the Fermi level, averaged over about 0.1 eV, is 0.41 per eV per atom."]}, "run_times": {"this_calculation": ["VASP, LAK single point, 4 runs (8 atoms): from 2.1 min (300 k-points, light settings) to 4.3 min (300 k-points, spin-polarised, light settings) on 4 vCPUs (Intel Xeon), summing to 13 min.", "The learned potential PET-OMat, finite-difference Hessian to precondition DFT's relaxation, 2 runs (8 atoms): 9 to 10 s each on 4 vCPUs.", "VASP, LAK relaxation (8 atoms, 243 k-points, 4 steps): 6.8 min on 4 vCPUs (Intel Xeon).", "VASP, LAK relaxation (8 atoms, 432 k-points, 3 steps): 3.6 min on 16 vCPUs (AMD EPYC).", "VASP, LAK single point with band energies (8 atoms, 432 k-points, bands at 96 k-points): 2.9 min on 16 vCPUs (AMD EPYC).", "Together these used 3.1 vCPU-hours."]}}